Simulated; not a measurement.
{"formula": "In1.25Gd0.75O3", "space_group": "Ia-3", "property": "random alloy", "of": {"alloy": "(In1-xGdx)2O3", "x": 0.375}, "method": {"name": "r²SCAN on a special quasirandom cell of 40 atoms, at 0 K and without the entropy of mixing; the gap is HSE06's without spin–orbit coupling, from that cell's highest filled level to its lowest empty one", "program": "The DFT code, and icet 4.0 for the arrangement", "known_error": "In our tests on 31 oxides and halides of Zn, Cd, Ga, In, Ge, Sn or Sb, HSE06's gap was nearly always narrower than the measured one, by 0.55 eV on average."}, "notes": ["The gap is that of one small arrangement, whose outermost levels may lie on a few atoms, so it can differ in a larger cell.", "r²SCAN can choose the wrong magnetic order for an end member, or give one to a crystal that really has none.", "The distances are means over each shared site's 6 nearest atoms.", "Gd is spread evenly over 2 kinds of site, though real atoms may prefer one.", "Our list of phases has no other structure of this formula, so none was compared."], "structure": {"cell": {"a": 10.409}, "sites": [[{"In": 0.625, "Gd": 0.375}, "8a", 0, 0, 0], [{"In": 0.625, "Gd": 0.375}, "24d", 0.2825, 0, 0.25], ["O", "48e", 0.0964, 0.1407, 0.6299]], "relaxed_in": "r²SCAN", "starting_structure": "one between the relaxed In2O3 and Gd2O3, both begun in the structure of In2O3, which is a measured one from the Crystallography Open Database"}, "values": {"band_gap_eV": 3.36, "mixing_energy_meV_per_atom": 43.9, "interaction_parameter_eV_per_shared_site": 0.468, "formation_energy_eV_per_atom": -2.509, "net_spin_moment_μB_per_atom": null, "mean_sizes_of_spin_moments_in_atomic_spheres_μB": {"Gd": 6.84}, "density_g_per_cm3": 7.29, "volume_Å3_per_atom": 14.1, "volume_above_vegards_law_percent": 0.3, "mean_nearest_neighbour_distances_Å": {"In–O": 2.21, "Gd–O": 2.3}}, "ground_state": {"method": "r²SCAN", "program": "dft", "energy_above_hull_meV_per_atom": 47}, "notes_on_the_results": {"notes": ["Among measured and predicted phases the hull is of GdInO3 (P6_3cm) and In2O3 (Ia-3), and lies 3 meV per atom below the end members in this structure, from which the mixing energy is taken.", "The cell's spins were started in the ferrimagnetic order that was found for Gd2O3. No other start was tried, so a lower state may exist, and a real alloy's spins may be disordered. The mixing energy is taken from each end member's own lowest state, which for In2O3 has no moments.", "The cell's net moment of 0.35 μB per atom doesn't count as a value, since it depends on how this one arrangement shares the atoms between the two directions of spin.", "The structure is the supercell's average, in In2O3's symmetry, and the atoms lie up to 0.17 Å from its sites. A learned potential took the relaxation's first steps, and DFT finished it.", "The formation energy is relative to ferromagnetic hcp Gd, tetragonal In and O₂ molecules."]}, "run_times": {"this_property": ["The learned potential PET-MAD, first guess at the structure, which DFT may not use (40 atoms): 16 s on 4 vCPUs (Intel Xeon).", "r²SCAN single point, 2 runs (40 atoms, spin-polarised): 43 s (3×3×3 k-mesh) and 53 s (16 k-points, light settings) on 4 vCPUs.", "r²SCAN single point (40 atoms, 5×5×5 k-mesh): 3 s on one H100 GPU.", "r²SCAN single point, 65 runs (spin-polarised): from 22 s (40 atoms, 3×3×3 k-mesh, light settings) to 10 min (40 atoms, 80 k-points) on 16 vCPUs, summing to 1.8 h.", "r²SCAN relaxation (40 atoms, 3×3×3 k-mesh, 6 steps): 6 s on one H100 GPU.", "r²SCAN relaxation, 4 runs (40 atoms, spin-polarised): from 91 s (3×3×3 k-mesh, 2 steps) to 9.7 min (3×3×3 k-mesh, 5 steps) on 16 vCPUs, summing to 17 min.", "r²SCAN single point with band energies (40 atoms, 3×3×3 k-mesh, bands at 25 k-points): 3 s on one H100 GPU.", "r²SCAN single point with band energies (40 atoms, 3×3×3 k-mesh, bands at 2 k-points): 14 s on 4 vCPUs (Intel Xeon 6975P-C).", "r²SCAN single point with band energies, 4 runs (40 atoms, spin-polarised): from 3.6 min (4×4×4 k-mesh, bands at 22 k-points) to 18 min (80 k-points, bands at 98 k-points) on 16 vCPUs, summing to 33 min.", "The learned potential PET-OMat, first guess at the structure, which DFT may not use (40 atoms): 8 s on 4 vCPUs (Intel Xeon).", "The learned potential PET-OMat, relaxations of the shaken end members, with the choice of their supercell (40 atoms): 20 s on 4 vCPUs (Intel Xeon).", "icet and the learned potential PET-OMat, search for a special quasirandom structure, and its relaxation to start DFT from (40 atoms): 29 s on 4 vCPUs (Intel Xeon).", "HSE06 single point with band energies (40 atoms, 18 k-points, bands at 1 k-point, spin-polarised): 8.7 min on 32 vCPUs (AMD EPYC).", "Together these used 46 vCPU-hours and 11 s of an H100.", "Its runs, timed or not, include those on its pure end members."]}}